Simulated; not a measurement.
{"molecule": "AlMe2(OMe)", "what": "The cross section and rate for the ionisation of methoxodimethylaluminium by electrons, with its polarisability, in the gas", "formula": "C3H9AlO", "ligands": {"Me": "methyl", "OMe": "methoxo"}, "about": "Each species is calculated as one molecule in vacuum, in its lowest form found. Molecules are chosen to fill series, and some have never been made.", "series": ["The ions of MMe2(OMe), in the gas", "The ions of Al(OMe)X2, in the gas", "The ions of AlMe2X, in the gas", "The ions of AlMeₙ(OMe), in the gas", "The ions of AlMe₃₋ₙ(OMe)ₙ, in the gas"], "method": {"structure": "The lowest form found of the neutral, a singlet, from starts that the learned potential OrbMol-v2 proposed. It was relaxed in ωB97X-D3(BJ), in PySCF.", "cross_section": "The binary-encounter-Bethe (BEB) model of Kim and Rudd (Phys. Rev. A 50, 3954), a formula with no fitted constant, on the binding and kinetic energies of Hartree–Fock orbitals from PySCF 2.15.1. Those are in def2-TZVP. The level with the largest share (91%) of the orbital that ωB97X-D3(BJ)'s ion lacks is moved to ωB97M-V's vertical ionisation energy, as is any that lies above that, and the others keep Hartree–Fock's energies, which are often too deep. The rates depend strongly on those levels, so they're rougher than the peak. It's the total over all the ions that a collision gives, but leaves out excitation followed by autoionisation. Orbitals of like energies are listed together. Atoms beyond Ne have that basis uncontracted, and SBKJC core potentials, after Huo and Kim (Chem. Phys. Lett. 319, 576). Ionisation from those cores is left out.", "on_G₀W₀'s_levels": "The same sum, on ωB97X-D3(BJ)'s orbitals in that basis, with their binding energies from PySCF's G₀W₀ (density-fitted, by analytic continuation), and with no level moved. Each estimates a band of the photoelectron spectrum, without spin–orbit coupling, though beyond about 20 eV a real band often breaks up into satellites. Levels that DFT puts deeper than 40 eV only keep DFT's energies, and are marked so. A level's make-up is Löwdin's, in the free atoms' orbitals.", "dipole_and_polarisability": "ωB97M-V without its VV10 term, in PySCF, with all electrons in x2c-TZVPPall and diffuse functions. The polarisability is the electronic part alone, from the dipole in small static fields."}, "checks_against_measurements": ["On 13 measured peak cross sections of main-group molecules (etchants, CO2 and halides of Si, Ga, Ge and Sn), BEB on Hartree–Fock's levels is off by a mean of 1.54 Å² (20.6%), and it misses the limits that were set beforehand (20% in values, 50% in their differences, and 85% of those with the right sign). Its mean signed error is -9.8%, and its largest is 3.71 Å². Its differences between related molecules are 38% off, and 10 of the 11 that are clearly not zero have the right sign. On those 13, BEB on G₀W₀'s levels is off by 22.7%, and misses the limits too. On 7 more (alcohols, oxides of nitrogen and C2H2), which are too few to judge, the two are off by 12.5% and 20.6%, or 16.1% and 19.5% with a rough value for SiMe4.", "The rates, and the cross sections away from the peak, aren't checked.", "On 240 measured photoelectron bands up to 20 eV, of 50 small closed-shell molecules with no metal (matched in order), G₀W₀ is off by a mean of 0.24 eV (1.6%) and at most 1.0 eV, which passes the limit of 3% that was set beforehand. On 58 measured first bands of closed shells, many with heavy atoms, G₀W₀ is off by a mean of 0.15 eV (1.3%) and at most 0.5 eV, which passes the limit of 3% that was set beforehand. Radicals' aren't checked.", "On 16 measured polarisabilities (of hydrides, halides, three metallocenes and OsO4), ωB97M-V is off by a mean of 0.31 Å³ (3.6%), which passes the limit of 6% that was set beforehand, as do its trends. It had no case like this one, so this counts as unchecked."], "vertical_ionisation_energy_eV": {"ωB97M-V": 9.8, "PBE0-D3(BJ)": 9.46, "r²SCAN-D4": 9.21, "B2GP-PLYP-D3(BJ)": 9.8, "CCSD(T)": 9.96}, "Hartree–Fock_orbitals_[binding_eV,kinetic_eV,electrons]": [[10.7, 30.1, 2, "moved to the ionisation energy"], [11.7, 49.6, 2], [12.0, 43.7, 2], [13.1, 29.0, 2], [14.5, 25.0, 6], [14.7, 24.4, 2], [16.2, 40.8, 2], [16.4, 33.5, 2], [17.4, 40.3, 2], [24.4, 40.4, 2], [24.9, 32.5, 4], [35.6, 69.4, 2], [305.2, 436.0, 6], [558.4, 794.4, 2]], "BEB_cross_section_Å²": {"10 eV": 0.0273, "12 eV": 0.34, "15 eV": 1.43, "20 eV": 4.42, "30 eV": 8.74, "50 eV": 12.3, "70 eV": 13.1, "100 eV": 12.7, "200 eV": 10.1, "500 eV": 5.91, "1000 eV": 3.58}, "its_peak": {"eV": 74, "Å²": 13.1}, "BEB_rate_coefficient_for_Maxwellian_electrons_m³_per_s": {"kT = 2 eV": {"value": 2.4e-16, "with_the_methods'_highest_and_lowest_ionisation_energies": [2.3e-16, 3.1e-16]}, "kT = 3 eV": {"value": 2.2e-15, "with_the_methods'_highest_and_lowest_ionisation_energies": [2.1e-15, 2.5e-15]}, "kT = 5 eV": {"value": 1.5e-14, "with_the_methods'_highest_and_lowest_ionisation_energies": [1.5e-14, 1.7e-14]}, "kT = 10 eV": {"value": 8.6e-14, "with_the_methods'_highest_and_lowest_ionisation_energies": [8.5e-14, 8.9e-14]}}, "on_G₀W₀'s_levels": {"G₀W₀_levels_[binding_eV,kinetic_eV,electrons,make-up]": [[10.1, 36.4, 2, "63% C 2p"], [10.7, 51.8, 2, "69% O 2p"], [11.0, 44.4, 2, "46% O 2p, 31% C 2p"], [12.3, 27.7, 2, "62% C 2p"], [13.8, 25.6, 6, "59% C 2p, 38% H 1s"], [14.0, 24.7, 2, "60% C 2p, 35% H 1s"], [15.1, 38.2, 2, "41% C 2p, 33% O 2p"], [15.3, 32.1, 2, "49% C 2p, 24% H 1s"], [16.1, 40.7, 2, "44% O 2p, 32% C 2p"], [21.9, 42.6, 2, "39% C 2s, 33% H 1s"], [22.0, 33.1, 4, "50% C 2s, 38% H 1s"], [30.3, 69.5, 2, "65% O 2s"], [279.3, 435.5, 6, "99% C 1s", "DFT's"], [522.0, 793.8, 2, "100% O 1s", "DFT's"]], "BEB_cross_section_Å²": {"12 eV": 0.424, "15 eV": 1.82, "20 eV": 5.19, "30 eV": 9.91, "50 eV": 13.6, "70 eV": 14.4, "100 eV": 13.9, "200 eV": 11.0, "500 eV": 6.38, "1000 eV": 3.86}, "its_peak": {"eV": 72, "Å²": 14.4}, "BEB_rate_coefficient_for_Maxwellian_electrons_m³_per_s": {"kT = 2 eV": 2.8e-16, "kT = 3 eV": 2.6e-15, "kT = 5 eV": 1.8e-14, "kT = 10 eV": 9.8e-14}, "agreement": "Its first level, at 10.14 eV, is 3% above ωB97M-V's vertical ionisation energy. Its peak is 10% above that on Hartree–Fock's levels, and its rate at kT = 3 eV is 19% above theirs."}, "in_ωB97M-V": {"dipole_moment_D": 0.97, "mean_polarisability_Å³": 10.2}, "atoms_in_ωB97X-D3(BJ)_Å": "Al 0.000 0.000 0.000; C -1.432 0.247 -1.290; H -2.120 -0.612 -1.320; H -1.034 0.403 -2.308; H -2.028 1.145 -1.049; C 1.513 1.209 0.238; H 2.466 0.709 -0.012; H 1.604 1.544 1.286; H 1.438 2.108 -0.395; C 0.792 -1.835 1.989; O -0.084 -1.384 0.987; H 1.654 -1.157 2.139; H 0.261 -1.923 2.953; H 1.189 -2.834 1.733", "run_times": ["ωB97X-D3(BJ) relaxations of a neutral species, with its vibrations, and its single points in four functionals and with spin–orbit coupling, and its ions at that structure, its Hartree–Fock orbitals and its dipole in small fields, in PySCF (14 atoms): 378 s on 4 vCPUs (AMD EPYC).", "ωB97X-D3(BJ) single points of a neutral and its cation, with the neutral's Hartree–Fock orbitals and G0W0 levels, in PySCF (14 atoms): 49 s on 4 vCPUs (Intel Xeon)."]}